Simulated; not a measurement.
{"formula": "GaAl7N8", "space_group": "Cm", "property": "a dopant's or impurity's charge states, levels and formation energy", "of": {"defect": "Sc on Al's site", "site": ["Al", "2a", 0.5827, 0, 0.666]}, "series": ["Guests on Al's site in GaAl7N8 (Cm)", "Sc on Al's site in different crystals"], "results": {"r²SCAN": {"method": {"name": "r²SCAN supercell at one k-point, searched from several starting structures in PBEsol, corrected for its size, and set against HSE06's band edges, with the energies of the states that are stable or nearly so from a larger supercell of 128 atoms", "program": "VASP 6.6.1 for the supercells and the alignment of the band edges, and our DFT code for the host's permittivities, gap in HSE06 and competing phases, with our own scripts for the search, the relaxations and the size correction", "known_error": "As it's run here, against 16 measured levels of s and p elements on a site (12 in Si or Ge), this method was 0.09 eV off on average, or 7% of the gap (34% at worst), where guessing mid-gap is 31% off. That passed our mark. It gave no value for 2 more. The tests of the method as it's run here weren't blind: the calculation, and our rules for which values count, were refined after results on those cases had been seen, though nothing was fitted to them. Localised holes have come out as much as 0.8 eV too deep, which for Zn in Ga₂O₃ was 108% of the measured depth. Formation energies were checked only for 8 interstitial 3d metals in Si, and were 0.43 eV (16%) from measured ones on average, and mostly too low.", "formation_energies": "They are VASP's, all lowered by 0.12 eV, which is our DFT code's difference from it on single points at a charge of 0, each with its own elements. That is because VASP's PAW files here are lighter."}, "values": {"host_band_gap_in_HSE06_eV": 5.23, "stable_charges": [1, 0], "transition_levels": [{"charges": "+1/0", "rests_on": "the carrier's orbital in the distorted cell without it, which avoids self-interaction", "above_valence_band_eV": 0.04, "below_conduction_band_eV": 5.19, "kind": "hole localised at the defect"}], "formation_energy_with_fermi_level_at_valence_band_top_eV": {"+1": 1.19, "0": 1.23, "-1": 6.82}, "formation_energy_with_fermi_level_in_mid_gap_eV": 1.23, "growth_for_these_energies": {"favours_the_defect": "most", "chemical_potentials_from_elements_at_0_K_eV": {"Sc": -3.06, "Al": -1.96}, "in_equilibrium_with": ["solid AlN from the Materials Project", "solid ScN from the Materials Project"]}, "unpaired_electrons": {"+1": 1, "0": 0}}, "bader_charges": {"method": "Bader's partition of r²SCAN's density in our DFT code, on VASP's structures and spins, in units of e. They are usually much smaller than formal charges.", "by_the_cell's_charge": {"0": {"guest": 1.89, "atom_that_it_replaces": 2.5, "nearest_neighbours": [{"element": "N", "count": 4, "mean_charge": -2.29, "in_the_perfect_crystal": -2.45}]}}}, "second_code": {"method": "Our DFT code repeated the stable states in r²SCAN as single points on VASP's structures and spins, with its own PAW files and its own energies of the elements. It then searched each for a lower electronic state, with the spin free and the atoms held. The structures, the band edges, any change in a larger supercell and any hydrogen-like estimate are taken from the first calculation, so those aren't checked. For a localised carrier only the closed shell at its structure was repeated, since its energy is taken from that.", "levels_above_valence_band": {"(+1/0)": {"VASP_eV": 0.04, "dft_eV": 0.04, "difference_as_percent_of_the_gap": -0.1}}, "formation_energy_from_the_elements_in_mid_gap": {"VASP_eV": 0.24, "dft_eV": 0.12, "difference_as_percent": -48.6}, "search_by_charge": {"0": "It found no state more than 0.05 eV lower."}}}, "HSE06": {"method": {"name": "HSE06 supercell at one k-point, with the atoms relaxed from where r²SCAN left them after a search in PBEsol, and corrected for its size, with r²SCAN's changes of energy in a larger supercell of 128 atoms", "program": "Our DFT code, after the semilocal runs in VASP 6.6.1, with our own scripts for the search, the relaxations and the size correction", "known_error": "As it's run here, against 18 measured levels of s and p elements on a site (13 in Si or Ge), this method was 0.08 eV off on average, or 9% of the gap (36% at worst), and mostly too high, where guessing mid-gap is 32% off. That passed our mark. The tests of the method as it's run here weren't blind: the calculation, and our rules for which values count, were refined after results on those cases had been seen, though nothing was fitted to them. It usually binds a localised hole less deeply than the study in r²SCAN does."}, "values": {"host_band_gap_eV": 5.23, "stable_charges": [0], "transition_levels": []}}, "DD-RSH-CAM": {"method": {"name": "DD-RSH-CAM supercell at one k-point, with the atoms relaxed from where r²SCAN left them after a search in PBEsol, and corrected for its size, with r²SCAN's changes of energy in a larger supercell of 128 atoms", "program": "Our DFT code, after the semilocal runs in VASP 6.6.1, with our own scripts for the search, the relaxations and the size correction", "known_error": "As it's run here, against 16 measured levels of s and p elements on a site (13 in Si or Ge), this method was 0.10 eV off on average, or 10% of the gap (42% at worst), and mostly too high, where guessing mid-gap is 31% off. That passed our mark. It gave no value for 2 more. The tests of the method as it's run here weren't blind: the calculation, and our rules for which values count, were refined after results on those cases had been seen, though nothing was fitted to them. Localised holes have come out over 1 eV too deep, which for Li in MgO is over 150% of the measured depth."}, "values": {"host_band_gap_eV": 5.99, "stable_charges": [1, 0], "transition_levels": [{"charges": "+1/0", "above_valence_band_eV": 0.23, "below_conduction_band_eV": 5.76}], "capture_of_a_carrier": {"charge_before": 1, "captures": "electron", "zero_phonon_line_eV": 5.76, "relaxation_energy_eV": 0.84, "mean_phonon_energy_meV": 74, "huang_rhys_factor": 11.3, "classical_barrier_to_nonradiative_capture_eV": 7.22, "emission_peak_if_radiative_eV": 4.92, "emission_width_at_300_K_eV": 0.62}}}}, "agreement": "The functionals r²SCAN, HSE06 and DD-RSH-CAM disagree on whether this defect can turn positive (a donor level): in r²SCAN and DD-RSH-CAM it is stable at a charge of +1 and 0; in HSE06 at 0. A level counts here however deep it is, and needn't dope the crystal. The one level that can be compared is (+1/0): r²SCAN and DD-RSH-CAM put it 1% and 4% of the way up their gaps, and differ by 3% of the gap. These results aren't independent: the hybrids start from r²SCAN's structures and spins, or from each other's, and try no other charge, and r²SCAN takes HSE06's band edges.", "formation_energy_from_the_elements_in_mid_gap": {"about": "The guest comes from its element at 0 K, and any atom that it replaces returns to its own, so no compound limits their chemical potentials. The Fermi level is in the middle of HSE06's gap, and each method has its own lowest charge there. The elements have r²SCAN's structures and magnetic orders in each method, but for weak moments and moves worth under 0.05 eV, and any change that r²SCAN found in a larger supercell is added in each. Unless it's noted otherwise, the r²SCAN and rev-vdW-DF2 values are VASP's, shifted by our DFT code's difference from it on single points in r²SCAN. The HSE06 value comes from the same code and supercells as its levels, with no dispersion forces. The rev-vdW-DF2 value comes from single points in VASP on r²SCAN's structures and spins, at each charge within 0.5 eV of the lowest in r²SCAN. HSE06's and rev-vdW-DF2's formation energies haven't been checked against measurements. HSE06's value rests on elemental Sc, and a hybrid is poorly suited to a metal with partly filled d bands.", "r²SCAN": {"program": "VASP, shifted towards our DFT code", "charge": 0, "energy_eV": 0.12}, "HSE06": {"program": "our DFT code", "charge": 0, "energy_eV": 0.02, "by_charge_with_fermi_level_at_valence_band_top_eV": {"0": 0.02}}, "rev-vdW-DF2": {"program": "VASP, shifted towards our DFT code", "charge": 0, "energy_eV": 0.2}, "agreement": {"on_the_sign": "too near zero to tell", "spread_eV": 0.18, "spread_as_percent_of_the_mean_size": 159}}, "explaining_quantities": {"about": "These are for the first supercell, and the charges that came out stable, except those whose energy is only an estimate. Each functional relaxes from the last one's structure, and stops once it's predicted to gain under 8 meV more (16 in r²SCAN, after its first step), so distances may be a few hundredths of an Å off its own minimum, or still the last one's. One k-point can split bonds that should be equal, by as much as 6% for a soft centre in a narrow gap, and so a splitting of that size doesn't show a real distortion. A guest's move off its site may be false too. Orbitals are Kohn–Sham ones at the supercell's one k-point, which misses the band edges, and count from that functional's own valence-band top with no correction for the cell's charge, so they aren't transition levels. The nearest atoms needn't all be bonded.", "host_band_edges_on_r²SCAN's_structure_with_the_mean_potentials_aligned": {"r²SCAN": {"valence_band_top_eV": 0.0, "conduction_band_bottom_eV": 4.48}, "HSE06": {"valence_band_top_eV": -0.63, "conduction_band_bottom_eV": 4.59}}, "host_static_permittivity_in_r²SCAN_principal_values": [8.0, 8.0, 9.3], "r²SCAN": {"moments_and_shares": "within VASP's atomic spheres", "nearest_atoms_of_the_replaced_atom_Å": {"N": [1.89, 1.89, 1.89, 1.91]}, "by_charge": {"+1": {"nearest_atoms_Å": {"N": [2.02, 2.03, 2.08, 2.12]}, "guest_off_its_site_Å": 0.11, "largest_move_of_a_host_atom_Å": 0.3, "percent_of_the_trapped_carrier_on_the_guest": 16}, "0": {"nearest_atoms_Å": {"N": [2.05, 2.05, 2.05, 2.09]}, "guest_off_its_site_Å": 0.06, "largest_move_of_a_host_atom_Å": 0.18, "the_cell's_moment_μB": 0, "highest_filled_orbital": {"eV": -0.17, "percent_on_the_guest": 2}, "lowest_empty_orbital": {"eV": 5.13, "percent_on_the_guest": 78}}}}, "HSE06": {"moments_and_shares": "Hirshfeld's and Voronoi's, in our DFT code", "nearest_atoms_of_the_replaced_atom_Å": {"N": [1.89, 1.89, 1.89, 1.91]}, "by_charge": {"0": {"nearest_atoms_Å": {"N": [2.03, 2.04, 2.04, 2.08]}, "guest_off_its_site_Å": 0.05, "largest_move_of_a_host_atom_Å": 0.16, "the_cell's_moment_μB": 0, "highest_filled_orbital": {"eV": -0.18, "percent_on_the_guest": 1}, "lowest_empty_orbital": {"eV": 6.08, "percent_on_the_guest": 29}}}}, "DD-RSH-CAM": {"moments_and_shares": "Hirshfeld's and Voronoi's, in our DFT code", "nearest_atoms_of_the_replaced_atom_Å": {"N": [1.89, 1.89, 1.89, 1.91]}, "by_charge": {"+1": {"nearest_atoms_Å": {"N": [2.01, 2.02, 2.06, 2.16]}, "guest_off_its_site_Å": 0.09, "largest_move_of_a_host_atom_Å": 0.33, "the_cell's_moment_μB": 1, "moment_on_the_guest_μB": 0.09, "highest_filled_orbital": {"eV": -0.25, "percent_on_the_guest": 1}, "lowest_empty_orbital": {"eV": 1.79, "percent_on_the_guest": 11}}, "0": {"nearest_atoms_Å": {"N": [2.03, 2.04, 2.04, 2.08]}, "guest_off_its_site_Å": 0.05, "largest_move_of_a_host_atom_Å": 0.17, "the_cell's_moment_μB": 0, "highest_filled_orbital": {"eV": -0.2, "percent_on_the_guest": 1}, "lowest_empty_orbital": {"eV": 7.0, "percent_on_the_guest": 4}}}}}, "structure": {"host": {"relaxed_in": "r²SCAN", "relaxed_by": "our DFT code", "cell": {"a": 10.019, "b": 6.231, "c": 7.364, "beta": 132.87}, "sites": [["Ga", "2a", 0, 0, 0], ["Al", "2a", 0.0854, 0, 0.6667], ["Al", "2a", 0.5012, 0, 0.0005], ["Al", "2a", 0.5827, 0, 0.666], ["Al", "4b", 0.2511, 0.2502, 0.5008], ["Al", "4b", 0.3348, 0.2494, 0.1681], ["N", "2a", 0.3109, 0, 0.0007], ["N", "2a", 0.3929, 0, 0.6667], ["N", "2a", 0.8052, 0, 1], ["N", "2a", 0.8928, 0, 0.6602], ["N", "4b", 0.0613, 0.2506, 0.5008], ["N", "4b", 0.1471, 0.2548, 0.1709]], "starting_structure": "an ordered model of a disordered alloy, made by putting other elements into a structure from the Materials Project or the Crystallography Open Database and relaxing it with the learned potential PET-OMat"}, "defect_in_r²SCAN": {"supercell_vectors_Å": [[-5.009, -6.231, -5.396], [5.009, -6.231, 5.396], [-5.01, -6.231, 5.398]], "the_16_nearest_atoms_from_the_guest_by_charge_Å": {"+1": [["N", 0.49, 0.04, 1.96], ["N", 0.56, 1.72, -0.94], ["N", -2.08, 0.03, 0.02], ["N", 0.61, -1.76, -1.01], ["N", 2.98, 0.04, -0.02], ["Ga", 2.43, 0.04, 1.87], ["Al", 2.44, 1.64, -0.89], ["Al", 2.53, -1.55, -0.89], ["Al", -0.1, 1.62, -2.69], ["Al", -0.11, -1.55, -2.76], ["Al", -2.64, -1.53, -0.88], ["Al", -0.1, -3.17, 0.06], ["Al", -0.1, -1.53, 2.78], ["Al", -2.61, 1.6, -0.88], ["Al", -0.08, 3.19, 0.02], ["Al", -2.61, 0.04, 1.84]], "0": [["N", 0.55, 0.0, 1.97], ["N", 0.61, -1.7, -0.98], ["N", 0.61, 1.7, -0.98], ["N", -2.09, 0.0, 0.0], ["N", 3.04, 0.0, -0.04], ["Ga", 2.48, 0.0, 1.84], ["Al", 2.49, -1.59, -0.92], ["Al", 2.49, 1.59, -0.92], ["Al", -0.04, 1.59, -2.72], ["Al", -0.04, -1.59, -2.72], ["Al", -2.58, 1.57, -0.9], ["Al", -2.58, -1.57, -0.9], ["Al", -0.03, -3.15, -0.01], ["Al", -2.58, 0.0, 1.82], ["Al", -0.03, 3.16, 0.0], ["Al", -0.05, -1.58, 2.76]]}}}, "notes": {"on all the methods": ["Charges from +2 to −4 were calculated, in a supercell of 64 atoms whose images lie 9.6 Å apart. There, at one mean-value k-point, away from Γ, VASP relaxed 136 defect structures with PBEsol, and then, with r²SCAN, the best at each charge that the defect held. A relaxation stops, often at its first step in the second functional, once it is predicted to gain under 4 meV more in the first or 8 meV in the second (16 after its first step), and that gain is counted. One that runs out of steps may have up to 50 meV left. The size correction (after Kumagai and Oba) uses a static permittivity of 8.0 to 9.3 by axis. Of the structures in PBEsol, 16 began from random distortions on the reported site, at charges of 0 and −1. Where PBEsol left other forms near the best there, the lowest few were relaxed in r²SCAN too. Last, three in PBEsol began from the best structure of a nearby charge. That stage found no clearly lower state that is counted. Each of three sites of Al had its own search through the charges. The numbers here are for the site Al3, on which the defect costs least in r²SCAN, to within 0.1 eV, in mid-gap. Of the five sites that Al has, only three were calculated.", "The levels on the other sites are only for information, and are from r²SCAN's energies in the first supercell, counted from HSE06's valence-band top. On Al5 it costs 0.01 eV more in mid-gap, and has (+1/0) at 0.08 eV. On Al4 it costs 0.05 eV more in mid-gap, and has (+1/0) at 0.09 eV.", "An electron that might trap itself beside it wasn't sought.", "Only the nearest neighbours are listed, so longer bonds may be left out.", "An element's sites are numbered in the order in which the structure lists them.", "Every value leaves out spin–orbit coupling, which in r²SCAN hardly changes the host's gap.", "The host was relaxed with its symmetry kept. On a coarser k-mesh that both codes took, VASP's gap with the supercell's PAW files differs from our DFT code's in HSE06 by −0.008 eV (−0.2%), and in DD-RSH-CAM by −0.045 eV (−0.7%). The conduction-band bottom is set by our DFT code's gap, so depths below it from VASP's cells would change by as much against VASP's own.", "DD-RSH-CAM's share of exact exchange comes from the electronic permittivity in r²SCAN, and wasn't made self-consistent. Fitted to the screening in the random-phase approximation on r²SCAN's bands, its inverse range is 1.44 Å⁻¹.", "The search can still miss a lower structure. In 91 settled defects of a random sample, twelve further random starting structures at each charge that they held lowered the least energy at some Fermi level by over 0.1 eV in 11, in r²SCAN's first supercell. The median of those falls was 0.4 eV (17% of the gap), and the largest 1.9 eV. Counting unstable charges too, 27 of 424 states fell by over 0.1 eV. This record's values include no such further random structures.", "To scale any error here, 0.1 eV is 1.9% of this crystal's gap in HSE06. The tests and other runs of ours that the methods' notes cite mostly used earlier builds of the programs."], "on r²SCAN": ["Aligned by the mean electrostatic potential, HSE06's valence-band top lies 0.63 eV below r²SCAN's, and its conduction-band bottom 0.11 eV above r²SCAN's, whose gap is 4.48 eV with the supercell's settings. Unless it is said below, a deep level stays put while those edges move, so its depth changes by that edge's shift.", "With r²SCAN, VASP also relaxed the states that are stable or nearly so in a larger supercell, of 128 atoms whose images lie 11.8 Å apart, and corrected them likewise. That changed their energies by 0.00 eV at +1 with the hole trapped and +0.03 eV at 0. The results include those changes, while the structures are the first cell's. Any other charge takes the change of the nearest one that was repeated without a trapped carrier. Counting from the valence-band top, the first cell alone gave (+1/0) at 0.02 eV.", "At the level (+1/0) the hole is localised on a single N (one with 3 Al and 1 Sc neighbours). Its energy is taken from the orbital that it empties, in the distorted cell with that orbital filled, since r²SCAN would spread it out, and moves with the valence-band top from r²SCAN to HSE06. No negative state was found to be stable in the gap (though the crossing (0/−1) lies only 0.36 eV inside the conduction band).", "At a charge of 0, it has 4 N at 2.05 to 2.09 Å, where Al had 4 N at 1.89 Å. At a charge of +1 the defect has the localised hole. 44% of its orbital is on one N, with 16% on one Sc and 7% on another N nearby. The first N's 3 bonds to Al, of 1.87 Å, lengthen by 0.05 Å, and its bond to Sc, of 2.05 Å, lengthens by 0.07 Å.", "These energies put the crystal 2 meV per atom above its competing phases of other formulas, which is within the functional's error, so it is taken as level with them, which narrows the chemical potentials' range or fixes them.", "Where Sc has a partly filled d or f shell, its levels are less sure, since r²SCAN misplaces such a shell.", "These further numbers aren't settled. The distortion that traps the hole costs 0.52 eV, so that its light would peak at 4.66 eV.", "With the Fermi level at the valence-band top, the formation energy is 12.95 eV at a charge of −2, 18.91 eV at −3 and 25.70 eV at −4. By these runs those charges are never stable, and in a larger cell the defect may not keep them.", "N₂ is taken as no richer than at 1000 K and 1 bar, and all else is at 0 K.", "The level (+1/0) lies so near the valence-band top that the charge +1 may not be stable. HSE06 often makes so wide a gap too narrow, by a few tenths of an eV or, in the widest, by over 2 eV, so levels may lie further from one edge or both than is given, and one just inside the true gap may be missed. The edges' error also passes into the formation energies of charged states, and of those with a shallow or localised carrier.", "The chemical potentials rest on energies at 0 K in r²SCAN, by our DFT code, of the elements, the host and any competing phases, each relaxed within its symmetry and searched for lower magnetic states in small cells. Those phases were picked from lists of known and predicted crystals by earlier calculations and learned potentials' estimates, so one may have been missed. Unmeasured cells that seem to be only the host with a little of the guest weren't counted.", "The formation energy depends only on the difference between the two chemical potentials, and other pairs may give the same."], "on HSE06": ["Our DFT code then relaxed the perfect cell and seven of the defect's structures in HSE06, on the same lattice. The perfect cell's atoms moved by up to 0.01 Å, which gained 0.01 eV, and the defect's structures were given the same moves beforehand. The valence-band top and the gap of 5.23 eV are HSE06's by our DFT code for the crystal's own cell, whose atoms were relaxed likewise, but on a k-mesh and with its symmetry kept. That hardly changed the gap.", "At each structure's end our DFT code searched for a lower electronic state, with the net spin free. The atoms were held in that search, so it can miss a state that is lower only once they have moved. For the states that count it found none more than 0.03 eV lower.", "With r²SCAN, VASP also relaxed the states that are stable or nearly so in a larger supercell, of 128 atoms whose images lie 11.8 Å apart, and corrected them likewise. That changed their energies by 0.00 eV at +1 and +0.03 eV at 0. HSE06 wasn't run in that cell, and its energies at those charges are given the same changes. Any other charge takes the change of the nearest one that was repeated without a trapped carrier. Where its own hole is spread and not trapped, that state takes the change of the one without it.", "The defect is neutral at every Fermi level, with no level found in the gap. No positive state was found to be stable in the gap (though the crossing (+1/0) lies only 0.35 eV inside the valence band). No negative state was found to be stable in the gap (though the crossing (0/−1) lies only 0.34 eV inside the conduction band).", "Counting from the valence-band top, the study from r²SCAN's energies, in the same gap, has (+1/0) at 0.04 eV. That study's energy at a charge of +1 isn't plain r²SCAN's, whose self-interaction tends to spread a carrier. The trapped hole's energy is taken from its orbital, as calculated in the same structure without that carrier.", "At a charge of 0, it has 4 N at 2.03 to 2.08 Å, where Al had 4 N at 1.90 Å.", "The defect's own relaxation in HSE06 gained 0.03 eV at +2, 0.01 eV at +1, 0.02 eV at 0, 0.02 eV at −1, 0.03 eV at −2, 0.02 eV at −3 and 0.02 eV at −4.", "Where Sc has a partly filled d or f shell, its levels are less sure, since its starting structures and spins come from semilocal functionals, and a hybrid too can misplace such a shell.", "HSE06 often makes so wide a gap too narrow, by a few tenths of an eV or, in the widest, by over 2 eV, so levels may lie further from one edge or both than is given, and one just inside the true gap may be missed."], "on DD-RSH-CAM": ["Our DFT code then relaxed the perfect cell and eight of the defect's structures in DD-RSH-CAM, on the same lattice. The perfect cell's atoms moved by up to 0.01 Å, which gained 0.00 eV, and the defect's structures were given the same moves beforehand. The valence-band top and the gap of 5.99 eV are DD-RSH-CAM's by our DFT code for the crystal's own cell, whose atoms were relaxed likewise, but on a k-mesh and with its symmetry kept. That hardly changed the gap. DD-RSH-CAM's share of exact exchange falls from 100% at short range to 23% at long range, which is the inverse of the crystal's electronic permittivity, and is half way between at 0.3 Å.", "At each structure's end our DFT code searched for a lower electronic state, with the net spin free. The atoms were held in that search, so it can miss a state that is lower only once they have moved. For the states that count it found none more than 0.03 eV lower.", "With r²SCAN, VASP also relaxed the states that are stable or nearly so in a larger supercell, of 128 atoms whose images lie 11.8 Å apart, and corrected them likewise. That changed their energies by 0.00 eV at +1 and +0.03 eV at 0. DD-RSH-CAM wasn't run in that cell, and its energies at those charges are given the same changes. Any other charge takes the change of the nearest one that was repeated without a trapped carrier. Where its own hole is spread and not trapped, that state takes the change of the one without it.", "As the Fermi level rises through the gap, the defect's charge goes from +1 to 0. (+1/0) lies 0.23 eV above the valence-band top and 5.76 eV below the conduction-band bottom. No negative state was found to be stable in the gap (though the crossing (0/−1) lies only 0.21 eV inside the conduction band).", "Counting from the valence-band top, the study from r²SCAN's energies, in HSE06's gap of 5.2 eV, has (+1/0) at 0.04 eV. That puts (+1/0) 5.18 eV below HSE06's conduction-band bottom. That study's energy at a charge of +1 isn't plain r²SCAN's, whose self-interaction tends to spread a carrier. The trapped hole's energy is taken from its orbital, as calculated in the same structure without that carrier.", "At a charge of 0, it has 4 N at 2.03 to 2.08 Å, where Al had 4 N at 1.90 Å. At a charge of +1, with one unpaired electron and 65% of the atoms' spin on one N, it has 4 N at 2.01 to 2.16 Å, where Al had 4 N at 1.90 Å.", "The defect's own relaxation in DD-RSH-CAM gained 0.04 eV at +2, 0.05 eV at +1, 0.02 eV at 0, 0.02 eV at −1, 0.03 eV at −2, 0.03 eV at −3 and 0.03 eV at −4.", "At a charge of +1 the defect can capture an electron from the conduction-band bottom, which frees 5.76 eV. The atoms then move, by 1.3 amu^½ Å in mass-weighted distance, and give 0.84 eV to phonons, so the emission peaks at 4.92 eV. Of that relaxation, 0.23 eV is the correction for the cell's size, mostly for the ions' polarisation beyond it. The motion and its forces are only those within the cell. By the forces that set off that motion, the phonons' mean energy is 74 meV, and so the Huang–Rhys factor is 11. That makes the band 0.59 eV wide at half its height in the cold, and 0.62 eV at 300 K. The two states' parabolas cross 7.2 eV up, which is the classical barrier to capture without light. Any error in DD-RSH-CAM's gap passes into these energies. Stiff modes rule the phonons' mean energy, so the Huang–Rhys factor is a lower bound. This hybrid's light, as it's calculated here, wasn't checked against measurement.", "Where Sc has a partly filled d or f shell, its levels are less sure, since its starting structures and spins come from semilocal functionals, and a hybrid too can misplace such a shell.", "The search can miss holes that are trapped on separate anions, and the hybrid was given a further start for them only where its notes say so, on one choice of atoms. So a state with several holes may lie lower than any here, by some tenths of an eV or more, which would move or add levels on the valence band's side."]}, "run_times": ["HSE06 single point, with a search for lower states, in our DFT code (64 atoms): 99 s on 8 vCPUs (AMD EPYC).", "HSE06 relaxation, with a search for lower states, in our DFT code, 8 runs (64 atoms): 53 to 383 s each on 8 vCPUs (AMD EPYC, Intel Xeon).", "HSE06 band edges of the host in our DFT code (16 atoms): 16 s on 16 vCPUs (AMD EPYC).", "HSE06 relaxation of the host's own cell in our DFT code (16 atoms): 155 s on 8 vCPUs (Intel Xeon).", "HSE06 band edges of the host in our DFT code (16 atoms): 84 s on 8 vCPUs (Intel Xeon).", "DD-RSH-CAM single point, with a search for lower states, in our DFT code, 2 runs (64 atoms): 66 to 124 s each on 8 vCPUs (AMD EPYC).", "DD-RSH-CAM relaxation, with a search for lower states, in our DFT code, 9 runs (64 atoms): 70 to 1,585 s each on 8 vCPUs (AMD EPYC, Intel Xeon).", "DD-RSH-CAM band edges of the host in our DFT code (16 atoms): 28 s on 16 vCPUs (AMD EPYC).", "DD-RSH-CAM relaxation of the host's own cell in our DFT code (16 atoms): 94 s on 8 vCPUs (AMD EPYC).", "DD-RSH-CAM band edges of the host in our DFT code (16 atoms): 79 s on 8 vCPUs (AMD EPYC).", "HSE06 single point of a reference in our DFT code, 2 runs (1 to 2 atoms): 12 to 32 s each on 8 vCPUs (AMD EPYC).", "r²SCAN single point, with a search for lower states, in our DFT code, 3 runs (64 atoms): 20 to 56 s each on 8 vCPUs (AMD EPYC, Intel Xeon).", "r²SCAN single point of a reference in our DFT code, 2 runs (1 to 2 atoms): 3 to 8 s each on 8 vCPUs (AMD EPYC)."]}